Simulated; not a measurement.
{"formula": "SrPd4Bi12", "space_group": "Im-3", "property": "Bader charges", "method": {"name": "r²SCAN+rVV10, with Bader's analysis of the density", "program": "our DFT code", "known_error": "In our tests on over 100 crystals, our DFT code's and VASP's mean charges of an element differed by 0.01 e in the median, and by about 0.3 e at most, in perchlorates, where our DFT code's match a calculation with all the electrons."}, "notes": ["A Bader charge is not an oxidation state: in a salt it's usually smaller, and in an alloy it also counts how the atoms share the space.", "Our own script averages the atoms' charges, and gives any maximum of the density on a bond between two like atoms of a non-metal or metalloid to those atoms.", "Electrons between the atoms, as in an electride, count as an atom's unless the density has a maximum there.", "The values leave out spin–orbit coupling."], "values": {"mean_charges_e": {"Sr": 1.39, "Pd": -0.55, "Bi": 0.07}, "mean_basin_volumes_Å3": {"Sr": 22.1, "Pd": 21.1, "Bi": 31.6}}, "structure": {"cell": {"a": 9.9}, "sites": [["Sr", "2a", 0, 0, 0], ["Pd", "8c", 0.25, 0.25, 0.25], ["Bi", "24g", 0, 0.1592, 0.3394]], "relaxed_in": "r²SCAN+rVV10", "starting_structure": "a calculated one from the Alexandria database"}, "ground_state": {"method": "r²SCAN+rVV10", "program": "our DFT code", "energy_above_hull_meV_per_atom": 17, "magnetic_order": "none"}, "run_times": {"this_property": ["Our DFT code, r²SCAN+rVV10 single point with Bader charges (17 atoms, 6×6×6 k-mesh): 20 s on 16 vCPUs (AMD EPYC)."]}}